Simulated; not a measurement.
{"material": "amorphous Si₆₇Al₂₁Ge₁₂ oxide", "family": "silicate glasses and oxynitrides", "design": {"base": "Si", "second": "Al", "second_percent": 21, "third": "Ge", "third_percent": 12, "fourth": null, "fourth_percent": 0, "nitrogen": 0}, "nominal_atomic_percent": {"Al": 7.25, "Ge": 4.15, "O": 65.46, "Si": 23.14}, "method": "The learned potential PET-MAD-S 1.6 cooled 6 melts of about 100 atoms (starting temperature 4200 to 4400 K) at 93 to 96 K/ps, with its pressure corrected to DFT's, to 45% of their starting temperature, and then to 300 K in a few ps. r²SCAN+rVV10 then relaxed each glass's atoms and volume at 0 K. Springs kept the hot anions from pairing. So fast a quench leaves more disorder than a real glass has, and the composition may really crystallise or unmix. VASP then calculated the cells in r²SCAN+rVV10 at one k-point, without spin. A cell counts as relaxed if no force is over 0.15 eV/Å. A learned potential proposes how the ions follow a strain or a field, and directions in which it slides are pinned. That can leave one cell's modulus a fifth too high. The moduli are Voigt's averages, an upper bound. Neighbours are counted within 1.32 times the cation's usual distance to its three nearest anions, and their means are over the cations. The mean bond length averages each kind of bond's median. The formation energy is from the elements' crystals and molecules, whose runs had their own cutoff and k-meshes, with no correction. The electrons' responses are plain r²SCAN's. The spectrum is of independent electrons on a finer mesh, with the empty bands raised by HSE06's shift. Tauc's line is fitted where α is 30,000 to 100,000 per cm, and no gap is given where it ends well below the cells' lowest transitions. The index is at 633 nm, from ε∞ in a finite field, with that spectrum's dispersion.", "check_against_measurements": {"summary": "Against measurements on dense films and bulk glasses of oxides and oxynitrides, this method's mean error, and its root-mean-square error in a change, were: density 1% low and 5% (45 cases); Young's modulus 18% low and 21% (29 cases); index 1% high and 3% (34 cases); dielectric constant κ 3% low and 37% (76 cases); Tauc gap 13% low and 23% (31 cases, and 1 with no value). Over amorphous materials of all sorts, they were 1% high and 2% for 50 bond lengths, and 1% high and 13% for 53 coordination numbers. No formation energy or thermal conductivity was compared.", "properties": {"density": {"bar": "met", "least_change_taken_as_resolved": "12%"}, "Young's modulus": {"bar": "missed, with an error in a change of 21% (23% among films), against a bar of 11% and 64% for predicting no change", "least_change_taken_as_resolved": "26%"}, "refractive index": {"bar": "missed, with an error in a change of 4.1% among films, against a bar of 3.5% and 19% for predicting no change", "least_change_taken_as_resolved": "7%"}, "dielectric constant κ": {"bar": "missed, with an error in a change of 37% (45% among films), against a bar of 15% and 90% for predicting no change", "least_change_taken_as_resolved": "57%"}, "Tauc gap": {"bar": "missed, with an error in a change of 23%, against a bar of 9% and 39% for predicting no change", "least_change_taken_as_resolved": "26%"}, "mean bond length": {"bar": "missed, with an error in a change of 2.7% among films, against a bar of 2% and 22% for predicting no change", "least_change_taken_as_resolved": "4%"}, "mean coordination number": {"bar": "missed, with an error in a change of 13% (15% among films), against a bar of 10% and 69% for predicting no change", "least_change_taken_as_resolved": "17%"}}}, "density_g_per_cm3": {"mean": 2.557, "standard_error": 0.052, "cells": 5}, "youngs_modulus_gpa": {"mean": 71.372, "standard_error": 1.443, "cells": 5}, "refractive_index": {"mean": 1.513, "standard_error": 0.01, "cells": 4}, "static_dielectric_constant": {"mean": 4.554, "standard_error": 0.146, "cells": 4}, "tauc_gap_ev": {"mean": 6.186, "standard_error": 0.072, "cells": 4}, "mean_coordination": {"mean": 4.017, "standard_error": 0.011, "cells": 5}, "mean_bond_length_angstrom": {"mean": 1.665, "standard_error": 0.004, "cells": 5}, "formation_energy_ev_per_atom": {"mean": -2.836, "standard_error": 0.009, "cells": 5}, "reuss_lower_bound_on_youngs_modulus_gpa": 62.475, "neighbours": {"Al": {"O": {"number": 4.053, "median_distance_angstrom": 1.756}}, "Ge": {"O": {"number": 4.0, "median_distance_angstrom": 1.749}}, "O": {"Al": {"number": 0.468, "median_distance_angstrom": 1.756}, "Ge": {"number": 0.243, "median_distance_angstrom": 1.749}, "Si": {"number": 1.413, "median_distance_angstrom": 1.62}}, "Si": {"O": {"number": 4.009, "median_distance_angstrom": 1.62}}}, "spectrum": {"note": "Near and below the gap it includes the defect states that so fast a quench leaves.", "photon_energy_ev": [5.2, 5.7, 6.2, 6.7, 7.2, 7.7, 8.2, 8.7, 9.2], "epsilon_2": [0.0, 0.003, 0.017, 0.066, 0.158, 0.315, 0.468, 0.59, 0.657]}, "notes_on_the_results": {"remarks": ["Cell 5 gave no relaxation. The run was lost.", "HSE06's highest filled and lowest empty levels at Γ, which may be a defect's, lie 5.66, 6.11, 5.03, 5.75 eV apart in the cells. It puts the six levels on each side of the gap 1.26 eV further apart, on average, than r²SCAN does.", "Tauc's line is fitted to the cells' mean r²SCAN spectrum of independent electrons, raised by that much, where α is 30,000 to 100,000 cm⁻¹. α first reaches 10,000 cm⁻¹ at 6.60 eV and 100,000 cm⁻¹ at 8.05 eV.", "The cells' own indices are 1.535, 1.492, 1.502, 1.521, and those cells' mean density is 2.520 g/cm³."]}, "run_times": ["melt and quench on the learned potential PET-MAD-S 1.6 (with VASP's single points, to correct its pressure), 6 runs (96 to 104 atoms): 6,699 to 13,053 s each on 4 vCPUs (AMD EPYC).", "r²SCAN+rVV10 relaxation in VASP, 5 runs (96 to 104 atoms): 429 to 1,293 s each on 16 vCPUs (AMD EPYC, Intel Xeon).", "r²SCAN response to a field in VASP, 4 runs (96 to 101 atoms): 1,218 to 3,727 s each on 16 vCPUs (AMD EPYC).", "r²SCAN+rVV10 force constants in VASP, 4 runs (96 to 101 atoms): 1,364 to 2,256 s each on 16 vCPUs (AMD EPYC, Intel Xeon).", "r²SCAN+rVV10 elastic constants in VASP, 5 runs (96 to 104 atoms): 1,347 to 4,016 s each on 16 vCPUs (AMD EPYC).", "HSE06 levels in VASP, 4 runs (96 to 101 atoms): 163 to 214 s each on 16 vCPUs (AMD EPYC, Intel Xeon).", "r²SCAN optical spectrum in VASP, 4 runs (96 to 101 atoms): 475 to 686 s each on 16 vCPUs (AMD EPYC).", "r²SCAN response to a field in VASP (again, by damped steps, as the Born charges had missed their sum rule), 2 runs (96 to 101 atoms): 1,460 to 2,218 s each on 16 vCPUs (AMD EPYC, Intel Xeon).", "r²SCAN+rVV10 relaxation in VASP, with no result as it passed its time limit: 39,604 s on 16 vCPUs (AMD EPYC)."]}